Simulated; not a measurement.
{"formula": "Na2InGaF6", "space_group": "R3", "property": "relaxed structure and formation energy", "method": {"name": "r²SCAN", "program": "dft", "known_error": "On oxides and halides in our tests, it missed measured formation enthalpies by 0.07 eV per atom and volumes by 1% on average. Its competing phases and elements may have used any of our builds. Put on one zero, their energies agreed within 0.13 meV per atom in nine of ten, but about one magnetic run in fifty ended in another state."}, "notes": ["A learned potential took the relaxation's first steps, and DFT finished it. No distortion of lower symmetry was looked for, except any that an order of spins or orbitals brings, so the crystal may be unstable against one.", "The hull is built from a list of measured and predicted phases of these elements, in the same method. Most of those were relaxed by a learned potential and then loosely by DFT, which in a few left the potential's cell as it was.", "A label such as Na1 counts that element's sites, in the structure's order.", "The formation energy is relative to bcc Na, tetragonal In, α-Ga and F₂ molecules.", "The gap of a halide in r²SCAN is typically 25 to 35% too narrow, by our tests."], "values": {"formation_energy_eV_per_atom": -2.72, "energy_above_hull_meV_per_atom": 60, "cohesive_energy_eV_per_atom": 3.99, "band_gap_eV": 3.72, "gap_is_direct": false, "least_direct_gap_eV": 4.0, "density_g_per_cm3": 3.85, "volume_Å3_per_atom": 14.84, "magnetic_order": "none", "dimensions_of_bonding": 3, "is_polar": true, "nearest_neighbours_Å": {"Ga–F": 1.88, "Na–F": 2.26, "In–F": 2.46}, "neighbours": {"Na1": "6 F (3 at 2.26 and 3 at 2.38 Å)", "Na2": "6 F (3 at 2.27 and 3 at 2.47 Å)", "In": "3 F at 2.46 Å [InF₃ trigonal pyramid]", "Ga": "6 F (3 at 1.88 and 3 at 1.93 Å) [GaF₆ octahedron, angles 85 to 96°]", "F1": "1 Ga at 1.93 Å, 2 Na at 2.26 and 2.47 Å and 1 In at 2.46 Å", "F2": "1 Ga at 1.88 Å and 2 Na at 2.27 and 2.38 Å"}, "shortest_distances_of_other_pairs_Å": {"Na–Ga": 3.18, "Na–In": 3.36, "In–Ga": 3.84, "Na–Na": 3.94}, "lowest_mixture_of_other_formulas": [{"formula": "Na3GaF6", "space_group": "P2_1/c", "share_of_atoms": 0.5, "formation_energy_eV_per_atom": -3.024, "structure_is_by_analogy": true}, {"formula": "NaGaF4", "space_group": "Pbcn", "share_of_atoms": 0.3, "formation_energy_eV_per_atom": -2.979, "structure_is_by_analogy": true}, {"formula": "InF2", "space_group": "C2/c", "share_of_atoms": 0.15, "formation_energy_eV_per_atom": -2.498, "structure_is_from": "Alexandria"}, {"formula": "In", "share_of_atoms": 0.05}], "energy_above_that_mixture_meV_per_atom": 60}, "structure": {"cell": {"a": 5.675, "c": 15.965}, "sites": [["Na", "3a", 0, 0, 0], ["Na", "3a", 0, 0, 0.4702], ["In", "3a", 0, 0, 0.2105], ["Ga", "3a", 0, 0, 0.6693], ["F", "9b", 0.0522, 0.7648, 0.5932], ["F", "9b", 0.0647, 0.3684, 0.3958]], "relaxed_in": "r²SCAN", "before_relaxation": {"source": "a calculated one from the Alexandria database", "space_group": "R3", "cell": {"a": 5.808, "c": 16.076}, "sites": [["Na", "3a", 0, 0, 0], ["Na", "3a", 0, 0, 0.4745], ["In", "3a", 0, 0, 0.2106], ["Ga", "3a", 0, 0, 0.6775], ["F", "9b", 0.0392, 0.7583, 0.6006], ["F", "9b", 0.0585, 0.377, 0.4053]]}}, "notes_on_the_results": {"notes": ["Through its 6 F, Na1 shares edges with 3 Ga, and corners with 6 Na (Na–F–Na 116 to 146°) and 3 In. Through its 6 F, Na2 shares a face with 1 Ga, and corners with 6 Na (Na–F–Na 116 to 146°), 3 In and 3 Ga. Through its 3 F, In shares corners with 6 Na and 3 Ga. Through its 6 F, Ga shares a face with 1 Na, edges with 3 Na, and corners with 3 Na and 3 In.", "Another structure of this formula, one from the Materials Project in space group Fm-3m, lies 294 meV per atom above the crystal.", "No moments survive from a start with parallel spins.", "The band gap is indirect, from a point near k = (0.69, −0.44, 0.53) to the zone-boundary point k = (0, 0, 1.5). The least direct gap lies at the zone-boundary point k = (0, 0, 1.5). Here k is in the reciprocal axes of the conventional cell."]}, "run_times": {"relaxation_and_ground_state": ["The learned potential PET-MAD, first guess at the structure, which DFT may not use (10 atoms): 11 s on 4 vCPUs (Intel Xeon).", "r²SCAN single point, 2 runs (10 atoms): 7 s (4×4×4 k-mesh, spin-polarised) and 15 s (320 k-points) on 4 vCPUs (Intel Xeon).", "r²SCAN relaxation (10 atoms, 4×4×4 k-mesh, 6 steps): 14 s on 4 vCPUs (Intel Xeon).", "r²SCAN single point with band energies, 3 runs (10 atoms, 4×4×4 k-mesh): from 12 s (bands at 42 k-points) to 24 s (bands at 90 k-points) on 4 vCPUs (Intel Xeon), summing to 48 s.", "Together these used 6.3 vCPU-minutes."]}}